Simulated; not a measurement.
{"formula": "CeZnGe", "space_group": "P6_3/mmc", "property": "phonon-limited electrical resistivity", "method": {"name": "An attempt at harmonic phonons and their coupling to each spin's electrons by linear response in PBEsol, without spin–orbit coupling, and then at the Boltzmann equation with the spins held as they came out, whose result our own script scales to the converged plasma energies", "program": "dft"}, "notes": ["Magnons and disorder of the spins are left out. They add to the resistivity and mix the two spins' currents, the more so the nearer the ordering temperature is, which isn't calculated here. PBEsol treats the f electrons of Ce as ordinary band electrons, which is wrong where they are nearly localised. Spin–orbit coupling, which mixes the spins, is left out too, and may matter with Ce.", "These numbers are for spins that are held in order, which can itself make directions differ. If the real crystal orders only below 300 K, or not at all, then at 300 K its current isn't polarised, and any disordered moments may scatter more than the phonons do.", "It's in PBEsol since we don't run r²SCAN's linear response on magnets.", "The remaining notes are on the crystal's structure and ground state.", "r²SCAN leaves the 4f electron of trivalent Ce at the Fermi level, which can make an insulator a metal. A partly filled 4f shell has several states in r²SCAN, and a calculation can end in one that is up to 0.1 eV per atom above the lowest.", "r²SCAN can give a metal moments that are too large, or that the real one lacks, and can choose the wrong order."], "caution": "Some of these results are doubtful; see the notes after them.", "structure": {"cell": {"a": 4.29, "c": 16.783}, "sites": [["Ce", "2a", 0, 0, 0], ["Ce", "2b", 0, 0, 0.25], ["Zn", "4f", "1/3", "2/3", 0.1439], ["Ge", "4f", "1/3", "2/3", 0.6165]], "relaxed_in": "r²SCAN", "starting_structure": "a calculated one from the Materials Project"}, "values": {"resistivity_300K_microohm_cm": null}, "ground_state": {"method": "r²SCAN", "program": "dft", "energy_above_hull_meV_per_atom": 0, "magnetic_order": "antiferromagnetic"}, "notes_on_the_results": {"notes": ["No value is given. It is a semimetal or a poor metal, with a plasma energy of 1.07 eV and 2.84 states per eV per atom in PBEsol for both spins together, whose few or slow carriers depend too much on the functional and the mesh.", "The run's numbers follow all the same. They may be far off.", "The DFT code relaxed the crystal again in PBEsol, starting from the ground state's magnetic order, where its volume is 7.1% smaller and its atoms move by up to 0.12 Å. The moments within its atoms' spheres are 39% below the ground state's. Linear response gave its harmonic phonons and their coupling to each spin's electrons, on a mesh that stands for a supercell 13 Å wide.", "With the spins held as they came out, the Boltzmann equation gives a perfect crystal 225 μΩ cm from phonons at 300 K, as the inverse of its mean conductivity. It is 173 in the plane of a and b, and 582 along c. The mean free path, weighted by the current, is 1.58 nm. That is so short that a real crystal's resistivity would begin to saturate.", "Carriers, in PBEsol: those of each spin have a plasma energy of 0.76 eV and 1.42 states per eV per atom, with λ = 0.21 and λ_tr = 0.23. λ_tr counts each collision by how much it turns the current.", "The two spins conduct alike along every direction, so the current isn't polarised.", "By Drude's formula, the resistivity is scaled from the plasma energies on the Fermi surface's mesh to the converged ones. On half as many points along each axis of that mesh, it differs by up to 12%. For a spin that carries much of the current, the density of states on the mesh for the Fermi surface is 5% below the converged one, so λ is probably about as much too low. The phonons' own mesh wasn't refined. The phonons were calculated directly at none of the wavevectors that would double the primitive cell, so an instability there could be missed.", "The remaining notes are on the crystal's structure and ground state.", "Learned potentials relaxed some other structures of this formula and put them higher, and DFT didn't calculate them, so one may still be lower.", "In its magnetic order, a distortion shifts atoms by up to 0.01 Å, which is averaged out in the structure that is given."], "on_the_method": {"known_error": "It leaves out magnons and disorder of the spins, and in our tests it gave 0.24 to 0.79 times the measured resistivities of seven magnets that are ordered at 300 K, and Fe's current a polarisation of 21%, against 77% measured in a film (arXiv:2412.20531), but no crystal in those tests has f electrons among its bands. Those runs had passed the checks that this one failed."}}, "run_times": {"this_property": ["PBEsol single point (12 atoms, 54 k-points, spin-polarised): 14 s on 4 vCPUs (AMD EPYC).", "PBEsol single point (12 atoms, 432 k-points, spin-polarised): 18 s on 16 vCPUs (AMD EPYC).", "PBEsol relaxation (12 atoms, 243 k-points, spin-polarised, 5 steps): 20 s on 16 vCPUs (AMD EPYC).", "PBEsol DFPT electron–phonon coupling with its ground state and Boltzmann resistivity (12 atoms, 243 k-points, 9-point q-mesh, 4,608-point fine k- and q-mesh, spin-polarised): 2.4 h on 60 vCPUs (Intel Xeon).", "Together these used 145 vCPU-hours."]}}